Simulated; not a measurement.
{"formula": "Y8SiTe3S3", "space_group": "R-3m", "property": "band gap", "method": {"name": "HSE06, without phonons or spin–orbit coupling, but for the values that name the coupling", "program": "dft", "known_error": "In our tests HSE06 closed several narrow gaps, of up to 0.3 eV, and an optical one of 0.75 eV. A zero can also be false where the real crystal has a lower symmetry."}, "notes": ["The calculation keeps the crystal's symmetry, so it could miss a gap that needs orbitals or charges to order, or atoms to pair."], "values": {"band_gap_eV": 0.0, "band_gap_with_spin_orbit_eV": 0.0}, "structure": {"cell": {"a": 8.087, "c": 20.77}, "sites": [["Y", "6c", 0, 0, 0.2653], ["Y", "18h", 0.1639, 0.8361, 0.5945], ["Si", "3a", 0, 0, 0], ["Te", "9d", 0.5, 0, 0.5], ["S", "9e", 0.5, 0, 0]], "relaxed_in": "r²SCAN+rVV10", "starting_structure": "a calculated one from the Alexandria database"}, "ground_state": {"method": "r²SCAN+rVV10", "program": "dft", "energy_above_hull_meV_per_atom": 51, "band_gap_eV": 0.0, "band_gap_with_spin_orbit_eV": 0.0, "magnetic_order": "none"}, "notes_on_the_results": {"notes": ["When HSE06 is made self-consistent with spin–orbit coupling, there is still no gap."]}, "run_times": {"this_property": ["HSE06 single point with band energies (15 atoms, 50 k-points, bands at 10 k-points): 62 s on 16 vCPUs (AMD EPYC).", "r²SCAN+SOC single point with band energies (15 atoms, 4×4×4 k-mesh, with a search for the band edges over many further k-points): 21 s on 16 vCPUs (AMD EPYC).", "HSE06+SOC single point with band energies (15 atoms, 50 k-points, bands at 2 k-points): 3.7 min on 32 vCPUs (AMD EPYC).", "r²SCAN single point, 2 runs (15 atoms): 7 s (3×3×3 k-mesh) and 23 s (6×6×6 k-mesh) on 4 vCPUs (AMD EPYC).", "r²SCAN single point with band energies (15 atoms, 5×5×5 k-mesh, bands at 65 k-points): 14 s on 16 vCPUs (AMD EPYC).", "Together these used 2.5 vCPU-hours."]}}